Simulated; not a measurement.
{"formula": "RbBa2P5O15", "space_group": "Pc", "property": "relaxed structure and ground state", "method": {"name": "PBE+D3", "program": "dft", "in_general": "The crystal is relaxed with density functional theory in a plane-wave PAW code, using PBE+D3, with spin. That is PBE, a GGA functional, with the D3(BJ) correction for dispersion forces. DFT starts from a learned potential's guess (PET-MAD or PET-OMat) where that lies near the starting structure, and from the starting structure too where the guess goes far. A few collinear magnetic orders are tried wherever a moment survives, and the relaxation keeps the starting symmetry unless such an order lowers it. All this is at 0 K, for perfectly ordered crystals, without zero-point energy, spin–orbit coupling or a Hubbard U."}, "structure": {"cell": {"a": 8.732, "b": 7.343, "c": 13.934, "beta": 128.46}, "sites": [["Rb", "2a", -0.0043, 0.1391, -0.0003], ["Ba", "2a", 0.1837, 0.3403, 0.3794], ["Ba", "2a", 0.5914, 0.3706, 0.2904], ["P", "2a", 0.0916, 0.3947, 0.6072], ["P", "2a", 0.3914, 0.158, 0.9852], ["P", "2a", 0.4173, 0.1527, 0.7837], ["P", "2a", 0.7595, 0.3466, 0.6191], ["P", "2a", 0.8059, 0.0493, 0.1876], ["O", "2a", 0.1977, 0.4531, 0.1989], ["O", "2a", 0.2364, 0.2252, 0.6441], ["O", "2a", 0.2939, 0.0139, 0.4795], ["O", "2a", 0.3259, 0.213, 0.852], ["O", "2a", 0.3613, 0.3253, 0.035], ["O", "2a", 0.4257, 0.0496, 0.2775], ["O", "2a", 0.5752, 0.3589, 0.4886], ["O", "2a", 0.5918, 0.2695, 0.8302], ["O", "2a", 0.6213, 0.1226, 0.0545], ["O", "2a", 0.7586, 0.1653, 0.6838], ["O", "2a", 0.8095, 0.1247, 0.2894], ["O", "2a", 0.8183, 0.4994, 0.7071], ["O", "2a", 0.935, 0.2953, 0.614], ["O", "2a", 0.9808, 0.0829, 0.194], ["O", "2a", 0.9936, 0.4384, 0.475]], "relaxed_in": "PBE+D3", "starting_structure": "a measured one from the Crystallography Open Database", "before_relaxation": {"space_group": "Pc", "cell": {"a": 8.681, "b": 7.312, "c": 13.837, "beta": 128.5}, "sites": [["Rb", "2a", 0, 0.1419, 0], ["Ba", "2a", 0.1846, 0.3415, 0.3802], ["Ba", "2a", 0.5922, 0.3731, 0.2901], ["P", "2a", 0.092, 0.395, 0.6084], ["P", "2a", 0.3895, 0.158, 0.984], ["P", "2a", 0.4145, 0.1497, 0.7819], ["P", "2a", 0.761, 0.3446, 0.6209], ["P", "2a", 0.8058, 0.0506, 0.1867], ["O", "2a", 0.1997, 0.4541, 0.1991], ["O", "2a", 0.2359, 0.2261, 0.6442], ["O", "2a", 0.291, 0.0118, 0.4781], ["O", "2a", 0.3274, 0.2117, 0.851], ["O", "2a", 0.3575, 0.3255, 0.0327], ["O", "2a", 0.4195, 0.0506, 0.2748], ["O", "2a", 0.5796, 0.3578, 0.4915], ["O", "2a", 0.5911, 0.2612, 0.8286], ["O", "2a", 0.6195, 0.1222, 0.0555], ["O", "2a", 0.7635, 0.1626, 0.6838], ["O", "2a", 0.8168, 0.1234, 0.2912], ["O", "2a", 0.8184, 0.4955, 0.7093], ["O", "2a", 0.9381, 0.2991, 0.6175], ["O", "2a", 0.9764, 0.0848, 0.1891], ["O", "2a", 0.9928, 0.4389, 0.4768]]}}, "values": {"volume_Å3_per_atom": 15.21, "density_g_per_cm3": 3.58, "formation_energy_eV_per_atom": -2.508, "band_gap_eV": 5.32, "least_direct_gap_eV": 5.35, "magnetic_order": "none"}, "measured": ["Measured at 173 K: a = 8.681 Å, b = 7.312 Å, c = 13.837 Å and β = 128.50° (Zhao et al., Journal of the American Chemical Society, 2014; COD 4121993). The relaxed volume is 1.8% larger. In the measured cell, the relaxed fractional coordinates put every atom within 0.07 Å of its measured place."], "notes_on_the_results": {"notes": ["Relaxed RbBa₂P₅O₁₅: space group Pc, 46 atoms in the primitive cell, 15.21 Å³ per atom, 3.58 g/cm³", "Neighbours: Rb has 10 O at 2.82 to 3.52 Å [2 more O at 3.75 to 3.79 Å]. Ba1 and Ba2 have 8 O at 2.63 to 3.11 Å [more O from 3.52 Å]. P1, P2, P3, P4 and P5 have 4 O at 1.49 to 1.66 Å. O1, O5 and O15 have 1 P at 1.51 Å, 2 Ba at 2.72 to 2.99 Å and 1 Rb at 3.12 to 3.22 Å. O2 and O10 have 2 P at 1.61 to 1.66 Å (127 to 137° apart) and 1 Rb at 3.22 to 3.52 Å. O3, O8 and O14 have 1 P at 1.49 to 1.50 Å, 1 Ba at 2.64 to 2.77 Å and 1 Rb at 2.82 to 3.01 Å. O4, O9 and O13 have 2 P at 1.60 to 1.64 Å (130 to 139° apart). O6 has 1 P at 1.49 Å, 1 Ba at 2.71 Å and 1 Rb at 3.38 Å. O7 and O12 have 1 P at 1.50 Å and 2 Ba at 2.75 to 3.01 Å. O11 has 1 P at 1.50 Å, 2 Ba at 2.63 and 3.11 Å and 1 Rb at 3.01 Å. The shortest Ba–P distance is 3.41 Å and Rb–P 3.59 Å.", "Formation energy: −2.508 eV per atom, from bcc Rb (space group Im-3m), bcc Ba (space group Im-3m), black P (space group Cmce; measured enthalpies usually start from red P or else from white P, which lies higher) and O₂ molecules.", "Magnetism: no moments survive from a start with parallel spins.", "Band gap (PBE+D3): 5.32 eV, indirect, from the zone-boundary point k = (0.5, 0.5, 0) to Γ. The least direct gap is 5.35 eV, at Γ. Here k is in the reciprocal axes of the conventional cell."]}, "run_times": {"this_calculation": ["The learned potential PET-MAD, first guess at the structure, which DFT may not use (46 atoms): 21 s on 4 vCPUs (AMD EPYC).", "PBE+D3 single point, 2 runs (46 atoms): 21 s (18 k-points, spin-polarised) and 25 s (75 k-points) on 16 vCPUs (AMD EPYC).", "PBE+D3 relaxation (46 atoms, 18 k-points, 8 steps): 24 s on 16 vCPUs (AMD EPYC).", "PBE+D3 single point with band energies, 2 runs (46 atoms, 18 k-points): 20 s (bands at 21 k-points) and 62 s (bands at 60 k-points) on 16 vCPUs (AMD EPYC).", "s-dftd3, D3 dispersion energies at several volumes (46 atoms): 1 s on 4 vCPUs (AMD EPYC).", "Together these used 42 vCPU-minutes."]}}